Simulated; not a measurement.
{"formula": "BaLa2PdO5", "space_group": "P4/mbm", "property": "band gap", "method": {"name": "HSE06, without phonons or spin–orbit coupling, but for the values that name the coupling", "program": "dft", "known_error": "We have no test on such crystals, and in our tests on nine compounds of Pd, Pt or Ir without moments, none an oxide, fluoride or chloride, HSE06 missed the measured gap by 0.3 eV on average, either way."}, "notes": ["If this gap lies between the filled and the empty d levels of Pd, excitations within that shell can absorb light far below it.", "HSE06's band edges were sought on its k-mesh, at points where the ground state's bands lie at or near their edges, and where its own levels pointed to a narrower gap. So a place that symmetry doesn't fix is usually taken from those bands, and is only rough.", "Coordinates of k are in the reciprocal axes of the conventional cell."], "values": {"band_gap_eV": 4.27, "gap_type": "indirect, but nearly direct", "valence_top_at": "Z", "conduction_bottom_at": "near k = (0.27, 0.26, 0.5)", "least_direct_gap_eV": 4.3, "least_direct_gap_at": "near k = (0.27, 0.26, 0.5)", "band_gap_with_spin_orbit_eV": 4.24}, "structure": {"cell": {"a": 6.887, "c": 5.939}, "sites": [["Ba", "2a", 0, 0, 0], ["La", "4h", 0.1747, 0.6747, 0.5], ["Pd", "2d", 0, 0.5, 0], ["O", "2b", 0, 0, 0.5], ["O", "8k", 0.3582, 0.8582, 0.2448]], "relaxed_in": "r²SCAN", "starting_structure": "a calculated one from the Open Quantum Materials Database"}, "ground_state": {"method": "r²SCAN", "program": "dft", "energy_above_hull_meV_per_atom": 0, "band_gap_eV": 2.8, "magnetic_order": "none"}, "notes_on_the_results": {"notes": ["The gap with spin–orbit coupling is HSE06's, less the 0.03 eV that the coupling takes from the gap in r²SCAN on this structure."]}, "run_times": {"this_property": ["HSE06 single point with band energies (18 atoms, 36 k-points, bands at 4 k-points): 68 s on 16 vCPUs (AMD EPYC).", "r²SCAN+SOC single point with band energies (18 atoms, 36 k-points, with a search for the band edges): 7.6 min on 16 vCPUs (AMD EPYC).", "Together these used 2.3 vCPU-hours.", "Of these, the runs added for a study of the band edges with spin–orbit coupling used 2.0 vCPU-hours."]}}